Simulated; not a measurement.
{"material": "amorphous Hf₅₇Al₄₃ oxide", "family": "amorphous high-κ oxides", "design": {"base": "Al", "second": "Hf", "second_percent": 57, "third": null, "third_percent": 0, "fourth": null, "fourth_percent": 0, "nitrogen": 0}, "nominal_atomic_percent": {"Al": 15.44, "Hf": 20.47, "O": 64.09}, "method": "One cell of this glass, which learned potentials quenched from the melt and DFT then relaxed. One cell's values scatter about the glass's. Springs kept the hot anions from pairing. So fast a quench leaves more disorder than a real glass has, and the composition may really crystallise or unmix. VASP then calculated the cells in r²SCAN+rVV10 at one k-point, without spin. A learned potential proposes how the ions follow a strain or a field, and directions in which it slides are pinned. That can leave one cell's modulus a fifth too high. The moduli are Voigt's averages, an upper bound. Neighbours are counted within 1.32 times the cation's usual distance to its three nearest anions, and their means are over the cations. The mean bond length averages each kind of bond's median. The formation energy is from the elements' crystals and molecules, with no correction. The electrons' responses are plain r²SCAN's. The spectrum is of independent electrons on a finer mesh, with the empty bands raised by HSE06's shift. Tauc's line is fitted where α is 30,000 to 200,000 per cm, and no gap is given where it ends well below the cells' lowest transitions. The index is at 633 nm, from ε∞ in a finite field, with that spectrum's dispersion.", "check_against_measurements": {"summary": "Against measurements on dense films and bulk glasses of oxides and oxynitrides, this method's mean error, and its root-mean-square error in a change, were: density 1% low and 5% (45 cases); Young's modulus 18% low and 21% (29 cases); index 1% high and 3% (34 cases); dielectric constant κ 3% low and 37% (76 cases); Tauc gap 13% low and 23% (31 cases, and 1 with no value). Over amorphous materials of all sorts, they were 1% high and 2% for 50 bond lengths, and 1% high and 13% for 53 coordination numbers. No formation energy or thermal conductivity was compared.", "properties": {"density": {"bar": "met", "least_change_taken_as_resolved": "12%"}, "Young's modulus": {"bar": "missed, with an error in a change of 21% (23% among films), against a bar of 11% and 64% for predicting no change", "least_change_taken_as_resolved": "26%"}, "refractive index": {"bar": "missed, with an error in a change of 4.1% among films, against a bar of 3.5% and 19% for predicting no change", "least_change_taken_as_resolved": "7%"}, "dielectric constant κ": {"bar": "missed, with an error in a change of 37% (45% among films), against a bar of 15% and 90% for predicting no change", "least_change_taken_as_resolved": "57%"}, "Tauc gap": {"bar": "missed, with an error in a change of 23%, against a bar of 9% and 39% for predicting no change", "least_change_taken_as_resolved": "26%"}, "mean bond length": {"bar": "missed, with an error in a change of 2.7% among films, against a bar of 2% and 22% for predicting no change", "least_change_taken_as_resolved": "4%"}, "mean coordination number": {"bar": "missed, with an error in a change of 13% (15% among films), against a bar of 10% and 69% for predicting no change", "least_change_taken_as_resolved": "17%"}}}, "atoms_in_the_cell": {"Al": 16, "Hf": 21, "O": 66}, "density_g_per_cm3": 7.462, "youngs_modulus_gpa": 148.421, "mean_coordination": 5.811, "mean_bond_length_angstrom": 2.008, "formation_energy_ev_per_atom": -3.518, "bulk_modulus_gpa": 142.906, "shear_modulus_gpa": 55.928, "failures": [], "structure_from_the_learned_potential": {"cubic_cell_side_angstrom": 10.547, "positions_angstrom": {"Al": [[6.725, 7.849, 8.327], [1.367, 3.062, 9.874], [3.664, 0.995, 5.391], [2.996, 6.845, 2.852], [7.829, 8.856, 4.906], [0.617, 5.412, 1.381], [0.835, 0.934, 3.054], [4.936, 8.874, 6.185], [5.986, 0.3, 4.173], [9.237, 3.006, 0.956], [1.1, 6.218, 5.435], [2.945, 4.201, 4.631], [3.873, 4.749, 10.185], [7.331, 3.364, 4.682], [2.997, 2.916, 1.972], [5.442, 4.749, 2.55]], "Hf": [[8.983, 7.672, 10.35], [8.783, 2.456, 7.715], [6.678, 4.755, 9.605], [8.632, 6.523, 3.079], [9.576, 0.672, 5.216], [5.189, 2.95, 6.998], [3.012, 10.371, 8.37], [10.461, 4.03, 3.842], [6.425, 2.195, 1.349], [10.274, 8.233, 7.237], [0.591, 8.68, 3.619], [3.893, 6.051, 7.481], [0.758, 5.448, 8.458], [6.575, 0.121, 9.007], [7.929, 5.719, 6.539], [3.901, 10.479, 1.952], [5.985, 7.307, 1.089], [0.151, 0.219, 9.693], [2.896, 7.85, 10.37], [8.29, 10.267, 1.898], [1.615, 2.701, 6.916]], "O": [[10.431, 3.592, 7.979], [10.364, 10.261, 2.321], [0.142, 7.301, 9.215], [7.897, 0.092, 4.093], [2.098, 6.458, 1.343], [7.695, 7.078, 5.095], [8.589, 4.661, 4.584], [3.531, 8.357, 8.563], [6.068, 9.223, 4.873], [8.923, 0.737, 8.716], [7.748, 3.287, 0.021], [3.954, 3.894, 3.171], [2.237, 1.264, 2.158], [9.107, 8.465, 3.652], [2.577, 5.987, 4.325], [10.027, 6.094, 6.737], [4.941, 6.293, 10.208], [1.951, 6.336, 7.027], [10.292, 2.064, 3.816], [0.425, 4.636, 10.337], [9.004, 9.473, 6.16], [4.661, 0.336, 9.316], [7.673, 8.233, 1.735], [1.658, 1.477, 8.91], [4.097, 0.138, 3.879], [2.183, 3.906, 8.398], [8.023, 4.357, 8.133], [0.059, 6.189, 3.836], [6.267, 6.241, 7.831], [9.381, 9.587, 0.143], [5.458, 1.595, 5.376], [0.782, 8.019, 5.505], [4.412, 8.693, 0.977], [7.57, 6.241, 10.487], [8.274, 2.227, 5.719], [0.882, 10.459, 4.545], [8.439, 1.779, 1.98], [4.631, 6.417, 2.435], [2.539, 2.329, 4.95], [3.815, 4.369, 6.22], [9.955, 6.868, 1.407], [6.482, 4.216, 5.963], [3.601, 10.008, 6.375], [6.107, 0.227, 2.403], [3.494, 1.744, 7.165], [1.145, 4.286, 5.481], [4.481, 7.243, 6.125], [2.705, 5.989, 9.394], [7.123, 0.567, 0.271], [2.443, 8.561, 2.874], [0.026, 2.093, 0.183], [10.525, 1.522, 6.701], [5.411, 4.109, 0.786], [6.656, 1.977, 8.053], [2.022, 9.705, 10.361], [6.156, 9.249, 7.462], [6.502, 3.27, 3.137], [1.449, 3.986, 2.534], [6.902, 5.816, 2.436], [4.432, 1.778, 1.394], [8.45, 7.607, 8.067], [4.844, 4.194, 8.685], [0.795, 9.713, 8.038], [9.556, 4.433, 2.015], [6.81, 8.611, 9.888], [2.795, 3.516, 0.319]]}}, "structure_relaxed_by_dft": {"cubic_cell_side_angstrom": 10.523, "positions_angstrom": {"Al": [[6.704, 7.818, 8.312], [1.348, 3.064, 9.835], [3.646, 0.987, 5.373], [3.006, 6.844, 2.862], [7.81, 8.853, 4.903], [0.619, 5.408, 1.408], [0.816, 0.921, 3.032], [4.921, 8.84, 6.158], [5.968, 0.309, 4.155], [9.222, 3.01, 0.957], [1.087, 6.213, 5.425], [2.928, 4.192, 4.613], [3.85, 4.726, 10.145], [7.306, 3.359, 4.686], [2.989, 2.899, 1.962], [5.429, 4.725, 2.549]], "Hf": [[8.959, 7.644, 10.328], [8.769, 2.448, 7.721], [6.661, 4.735, 9.566], [8.596, 6.509, 3.091], [9.557, 0.667, 5.214], [5.167, 2.944, 6.975], [3.013, 10.346, 8.348], [10.427, 4.01, 3.851], [6.406, 2.186, 1.335], [10.262, 8.22, 7.207], [0.58, 8.628, 3.55], [3.878, 6.053, 7.467], [0.751, 5.444, 8.446], [6.588, 0.114, 8.971], [7.907, 5.72, 6.53], [3.877, 10.444, 1.935], [5.976, 7.278, 1.094], [0.173, 0.21, 9.707], [2.921, 7.814, 10.352], [8.256, 10.238, 1.886], [1.621, 2.698, 6.907]], "O": [[10.433, 3.558, 8.039], [10.362, 10.215, 2.263], [0.134, 7.294, 9.188], [7.877, 0.113, 4.092], [2.099, 6.456, 1.358], [7.685, 7.073, 5.074], [8.565, 4.658, 4.583], [3.536, 8.321, 8.529], [6.053, 9.206, 4.857], [8.907, 0.723, 8.705], [7.745, 3.271, 0.001], [3.945, 3.877, 3.161], [2.225, 1.259, 2.152], [9.073, 8.476, 3.645], [2.558, 5.976, 4.316], [10.018, 6.069, 6.711], [4.896, 6.293, 10.187], [1.935, 6.355, 7.014], [10.251, 2.052, 3.793], [0.422, 4.644, 10.334], [8.967, 9.459, 6.176], [4.667, 0.334, 9.282], [7.66, 8.2, 1.732], [1.666, 1.473, 8.894], [4.09, 0.15, 3.864], [2.2, 3.914, 8.377], [8.028, 4.363, 8.104], [0.059, 6.184, 3.815], [6.224, 6.214, 7.829], [9.344, 9.556, 0.126], [5.45, 1.592, 5.37], [0.758, 8.011, 5.463], [4.43, 8.677, 0.971], [7.541, 6.217, 10.46], [8.26, 2.238, 5.721], [0.844, 10.413, 4.509], [8.424, 1.767, 1.959], [4.628, 6.397, 2.445], [2.524, 2.327, 4.937], [3.789, 4.356, 6.205], [9.943, 6.876, 1.424], [6.45, 4.218, 5.953], [3.591, 9.976, 6.357], [6.099, 0.224, 2.39], [3.48, 1.725, 7.147], [1.131, 4.284, 5.482], [4.482, 7.204, 6.079], [2.682, 5.979, 9.376], [7.099, 0.556, 0.265], [2.473, 8.566, 2.86], [0.035, 2.09, 0.193], [10.497, 1.536, 6.691], [5.404, 4.103, 0.774], [6.645, 1.992, 8.047], [2.047, 9.686, 10.353], [6.138, 9.214, 7.439], [6.488, 3.247, 3.135], [1.446, 3.983, 2.54], [6.889, 5.784, 2.427], [4.416, 1.776, 1.382], [8.419, 7.54, 8.018], [4.828, 4.18, 8.66], [0.801, 9.695, 8.028], [9.53, 4.434, 2.024], [6.825, 8.586, 9.86], [2.776, 3.511, 0.318]]}}, "run_times": ["melt and quench on the learned potential PET-MAD-S 1.6 (with VASP's single points, to correct its pressure), 4 runs (103 atoms): 2,897 to 6,478 s each on 4 vCPUs (AMD EPYC, Intel Xeon).", "r²SCAN+rVV10 relaxation in VASP, 6 runs (103 atoms): 232 to 1,431 s each on 16 vCPUs (AMD EPYC, Intel Xeon).", "r²SCAN response to a field in VASP, 4 runs (103 atoms): 755 to 1,940 s each on 16 vCPUs (AMD EPYC, Intel Xeon).", "r²SCAN+rVV10 force constants in VASP, 4 runs (103 atoms): 427 to 759 s each on 16 vCPUs (AMD EPYC, Intel Xeon).", "r²SCAN+rVV10 elastic constants in VASP, 6 runs (103 atoms): 656 to 1,142 s each on 16 vCPUs (AMD EPYC, Intel Xeon).", "HSE06 levels in VASP, 4 runs (103 atoms): 126 to 243 s each on 16 vCPUs (AMD EPYC, Intel Xeon).", "r²SCAN optical spectrum in VASP, 4 runs (103 atoms): 424 to 950 s each on 16 vCPUs (AMD EPYC, Intel Xeon).", "melt and quench on the learned potential PET-MAD-S 1.6, 2 runs (103 atoms): 4,311 to 4,903 s each on 4 vCPUs (Intel Xeon)."]}